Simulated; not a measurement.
{"formula": "Fr2PoS2", "space_group": "Cmc2_1", "property": "Bader charges", "method": {"name": "r²SCAN+rVV10, with Bader's analysis of the density", "program": "our DFT code", "known_error": "In our tests on over 100 crystals, our DFT code's and VASP's mean charges of an element differed by 0.01 e in the median, and by about 0.3 e at most, in perchlorates, where our DFT code's match a calculation with all the electrons."}, "notes": ["A Bader charge is not an oxidation state: in a salt it's usually smaller, and in an alloy it also counts how the atoms share the space.", "Our own script averages the atoms' charges, and gives any maximum of the density on a bond between two like atoms of a non-metal or metalloid to those atoms.", "The values leave out spin–orbit coupling.", "The remaining notes are on the crystal's structure and ground state.", "Nearly all the compounds of Fr and Po from which the hull is built are copies of like elements' compounds, so a missing competing phase is likelier than usual.", "Without spin–orbit coupling, the gap in r²SCAN+rVV10 of a compound of Pb, Bi or Po can be far wider than the real one, as it is in PbTe and Bi₂Te₃.", "With spin–orbit coupling a gap in r²SCAN+rVV10 is usually too narrow, so it needn't be nearer the real one than the gap without."], "structure": {"cell": {"a": 7.719, "b": 11.84, "c": 8.074}, "sites": [["Fr", "4a", 0, 0.0691, 0], ["Fr", "4a", 0, 0.4054, 0.1837], ["Po", "4a", 0, 0.2718, 0.6353], ["S", "8b", 0.2463, 0.3269, 0.8306]], "relaxed_in": "r²SCAN+rVV10", "starting_structure": "a guess, made by putting other elements into another crystal's structure, with its cell estimated from like compounds, by learned potentials and a fit to DFT's volumes"}, "values": {"mean_charges_e": {"Fr": 0.78, "Po": 0.48, "S": -1.02}, "mean_basin_volumes_Å3": {"Fr": 41.4, "Po": 35.9, "S": 32.8}}, "ground_state": {"method": "r²SCAN+rVV10", "program": "our DFT code", "energy_above_hull_meV_per_atom": 0, "magnetic_order": "none"}, "run_times": {"this_property": ["Our DFT code, r²SCAN+rVV10 single point with Bader charges (10 atoms, 128 k-points): 91 s on 4 vCPUs (Intel Xeon)."]}}